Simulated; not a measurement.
{"series": "Selective deposition: each inhibitor on bare RuO₂(110)", "what_changes": "the inhibitor", "about": "These values are gathered from the members' own records, and the series may have further members that aren't given here. A pair of members is compared in the methods that have both. The methods disagree on it if two put it in opposite orders, each by more than any stated margin, and it's otherwise too close to tell if one is within that margin. Signs are counted likewise. A percentage is null where the mean size is within the margin. Agreement between methods doesn't show that they're right.", "quantities": [{"quantity": "the whole molecule's adsorption energy, in eV", "methods_and_checks": ["Plane-wave PAW DFT on slabs in the DFT code. Learned potentials proposed the structures, r²SCAN+rVV10 converged them, and any other method is a single point on those. Energies have no zero-point terms. The fastest of the searched reactions is taken for each member, by transition-state theory at 250 °C and 10 Pa, so its sort can change along the series. No rate can exceed the gas's collisions with a site. A star marks what is bound to the surface, and an amorphous face is one small patch, whose sites may not be typical. A product can fall back until its by-product leaves, or until a further step uses it up, which is assumed to take a second. An H atom that splits off an arriving molecule on a metal is assumed not to return. This method's transition states missed our check against measurements: r²SCAN+rVV10 put 18 of 19, mostly of small molecules on silicon and metals, lower against the gas than experiments do, and was off by 0.38 eV on average (76% of their mean size, or 3.7 decades in a rate at 250 °C), and rev-vdW-DF2 by 0.30 eV (59%). A second check judged r²SCAN+rVV10's mean errors by pass marks that we fixed beforehand. Its measurements are mostly of small molecules, and its desorptions mostly of weakly bound ones, near 200 K. The 55 free-energy barriers to desorption from metals were 22% off, mostly too high, which passes, but is no better than guessing one value for all (rev-vdW-DF2 was 30% off, mostly too low, and misses). Without Au and Ag r²SCAN+rVV10's error is 32%, which would miss. The 31 on bare oxides and graphite were 18% off, which passes (rev-vdW-DF2 was 29% off, and misses). The 20 prefactors of desorption were 1.5 decades off, mostly too high, which only just passes, but is no better than guessing one value for all. The 16 free-energy barriers to a first reaction on metals were 26% off, mostly too low, which misses (rev-vdW-DF2 was 26% off, mostly too low, and misses). The 14 free-energy barriers to a layer's decomposition on metals were 51% off, mostly too high, which misses, and is no better than guessing one value for all (rev-vdW-DF2 was 50% off, and misses). The worst was four times too high, in a perfect layer that left its fragments no free site, and 3 more layers gave no value. The 10 chances that a precursor reacts at a collision were 4.2 decades off, too high in 8, which misses, and is no better than guessing one value for all (rev-vdW-DF2 was 4.0 decades off, too high in 8, and misses). About half of those references are our estimates from the dose that saturates a face, whereas the calculation is for its best site. The 12 chances that H₂ or CH₄ reacts at a collision with a metal were 1.6 decades off, too high in 12, which passes (rev-vdW-DF2 was 1.0 decades off, too high in 10, and passes). The 43 full layers' densities were 27% off, which misses. On metals the outcome was right for 42 of 43 molecules that react on heating, and 18 of 27 that leave whole, which misses. Another 5 of its slowest cases hadn't ended. No rate was checked for a precursor of Mo, Ru or Hf, on a native oxide, or for any precursor on a layer. These are calculated steps on ideal slabs, and no forecast of whether or where a film grows, even where the methods agree. A rule that we built on such steps called 22 of 50 published cases of selective deposition rightly (44%), where always saying “no selectivity” gets 25."], "members": [{"member": "SiMe₃(NMe₂) [(dimethylamino)trimethylsilane]", "r²SCAN+rVV10": -1.82, "rev-vdW-DF2": -1.62, "optB88-vdW": -1.82}, {"member": "aniline", "r²SCAN+rVV10": -2.5, "rev-vdW-DF2": -2.31, "optB88-vdW": -2.47}], "agreement": {"margin": 0.03, "all methods": {"on_each_member's_sign": {"agree": 2, "disagree": 0}, "on_each_pair's_order": {"agree": 1, "disagree": 0}}, "rev-vdW-DF2 against r²SCAN+rVV10": {"on_each_member's_sign": {"agree": 2, "disagree": 0}, "on_each_pair's_order": {"agree": 1, "disagree": 0}, "mean_difference": 0.195, "mean_absolute_difference_as_percent_of_the_mean_size": 9.0, "mean_absolute_difference_in_changes_between_members_as_percent_of_their_mean_size": 1.5}, "optB88-vdW against r²SCAN+rVV10": {"on_each_member's_sign": {"agree": 2, "disagree": 0}, "on_each_pair's_order": {"agree": 1, "disagree": 0}, "mean_difference": 0.015, "mean_absolute_difference_as_percent_of_the_mean_size": 0.7, "mean_absolute_difference_in_changes_between_members_as_percent_of_their_mean_size": 4.4}}}, {"quantity": "the energy of the fastest reaction's top, from the reactants, in eV", "methods_and_checks": ["Plane-wave PAW DFT on slabs in the DFT code. Learned potentials proposed the structures, r²SCAN+rVV10 converged them, and any other method is a single point on those. Energies have no zero-point terms. The fastest of the searched reactions is taken for each member, by transition-state theory at 250 °C and 10 Pa, so its sort can change along the series. No rate can exceed the gas's collisions with a site. A star marks what is bound to the surface, and an amorphous face is one small patch, whose sites may not be typical. A product can fall back until its by-product leaves, or until a further step uses it up, which is assumed to take a second. An H atom that splits off an arriving molecule on a metal is assumed not to return. This method's transition states missed our check against measurements: r²SCAN+rVV10 put 18 of 19, mostly of small molecules on silicon and metals, lower against the gas than experiments do, and was off by 0.38 eV on average (76% of their mean size, or 3.7 decades in a rate at 250 °C), and rev-vdW-DF2 by 0.30 eV (59%). A second check judged r²SCAN+rVV10's mean errors by pass marks that we fixed beforehand. Its measurements are mostly of small molecules, and its desorptions mostly of weakly bound ones, near 200 K. The 55 free-energy barriers to desorption from metals were 22% off, mostly too high, which passes, but is no better than guessing one value for all (rev-vdW-DF2 was 30% off, mostly too low, and misses). Without Au and Ag r²SCAN+rVV10's error is 32%, which would miss. The 31 on bare oxides and graphite were 18% off, which passes (rev-vdW-DF2 was 29% off, and misses). The 20 prefactors of desorption were 1.5 decades off, mostly too high, which only just passes, but is no better than guessing one value for all. The 16 free-energy barriers to a first reaction on metals were 26% off, mostly too low, which misses (rev-vdW-DF2 was 26% off, mostly too low, and misses). The 14 free-energy barriers to a layer's decomposition on metals were 51% off, mostly too high, which misses, and is no better than guessing one value for all (rev-vdW-DF2 was 50% off, and misses). The worst was four times too high, in a perfect layer that left its fragments no free site, and 3 more layers gave no value. The 10 chances that a precursor reacts at a collision were 4.2 decades off, too high in 8, which misses, and is no better than guessing one value for all (rev-vdW-DF2 was 4.0 decades off, too high in 8, and misses). About half of those references are our estimates from the dose that saturates a face, whereas the calculation is for its best site. The 12 chances that H₂ or CH₄ reacts at a collision with a metal were 1.6 decades off, too high in 12, which passes (rev-vdW-DF2 was 1.0 decades off, too high in 10, and passes). The 43 full layers' densities were 27% off, which misses. On metals the outcome was right for 42 of 43 molecules that react on heating, and 18 of 27 that leave whole, which misses. Another 5 of its slowest cases hadn't ended. No rate was checked for a precursor of Mo, Ru or Hf, on a native oxide, or for any precursor on a layer. These are calculated steps on ideal slabs, and no forecast of whether or where a film grows, even where the methods agree. A rule that we built on such steps called 22 of 50 published cases of selective deposition rightly (44%), where always saying “no selectivity” gets 25."], "members": [{"member": "SiMe₃(NMe₂) [(dimethylamino)trimethylsilane]", "note": "SiMe₃(NMe₂) → SiMe₃* + NMe₂*. Another reaction is quicker, but mostly turns back (SiMe₃(NMe₂) → C₅H₁₄NSi* + H*, by C–H scission).", "r²SCAN+rVV10": -0.88, "rev-vdW-DF2": -0.73, "optB88-vdW": -0.93}, {"member": "aniline", "note": "aniline → C₆H₆N* + H*, by C–H scission.", "r²SCAN+rVV10": -1.8, "rev-vdW-DF2": -1.7, "optB88-vdW": -1.78}], "agreement": {"margin": 0.03, "all methods": {"on_each_member's_sign": {"agree": 2, "disagree": 0}, "on_each_pair's_order": {"agree": 1, "disagree": 0}}, "rev-vdW-DF2 against r²SCAN+rVV10": {"on_each_member's_sign": {"agree": 2, "disagree": 0}, "on_each_pair's_order": {"agree": 1, "disagree": 0}, "mean_difference": 0.125, "mean_absolute_difference_as_percent_of_the_mean_size": 9.3, "mean_absolute_difference_in_changes_between_members_as_percent_of_their_mean_size": 5.4}, "optB88-vdW against r²SCAN+rVV10": {"on_each_member's_sign": {"agree": 2, "disagree": 0}, "on_each_pair's_order": {"agree": 1, "disagree": 0}, "mean_difference": -0.015, "mean_absolute_difference_as_percent_of_the_mean_size": 2.6, "mean_absolute_difference_in_changes_between_members_as_percent_of_their_mean_size": 7.6}}}, {"quantity": "the fastest reaction's barrier from the bound molecule, in eV", "methods_and_checks": ["Plane-wave PAW DFT on slabs in the DFT code. Learned potentials proposed the structures, r²SCAN+rVV10 converged them, and any other method is a single point on those. Energies have no zero-point terms. The fastest of the searched reactions is taken for each member, by transition-state theory at 250 °C and 10 Pa, so its sort can change along the series. No rate can exceed the gas's collisions with a site. A star marks what is bound to the surface, and an amorphous face is one small patch, whose sites may not be typical. A product can fall back until its by-product leaves, or until a further step uses it up, which is assumed to take a second. An H atom that splits off an arriving molecule on a metal is assumed not to return. This method's transition states missed our check against measurements: r²SCAN+rVV10 put 18 of 19, mostly of small molecules on silicon and metals, lower against the gas than experiments do, and was off by 0.38 eV on average (76% of their mean size, or 3.7 decades in a rate at 250 °C), and rev-vdW-DF2 by 0.30 eV (59%). A second check judged r²SCAN+rVV10's mean errors by pass marks that we fixed beforehand. Its measurements are mostly of small molecules, and its desorptions mostly of weakly bound ones, near 200 K. The 55 free-energy barriers to desorption from metals were 22% off, mostly too high, which passes, but is no better than guessing one value for all (rev-vdW-DF2 was 30% off, mostly too low, and misses). Without Au and Ag r²SCAN+rVV10's error is 32%, which would miss. The 31 on bare oxides and graphite were 18% off, which passes (rev-vdW-DF2 was 29% off, and misses). The 20 prefactors of desorption were 1.5 decades off, mostly too high, which only just passes, but is no better than guessing one value for all. The 16 free-energy barriers to a first reaction on metals were 26% off, mostly too low, which misses (rev-vdW-DF2 was 26% off, mostly too low, and misses). The 14 free-energy barriers to a layer's decomposition on metals were 51% off, mostly too high, which misses, and is no better than guessing one value for all (rev-vdW-DF2 was 50% off, and misses). The worst was four times too high, in a perfect layer that left its fragments no free site, and 3 more layers gave no value. The 10 chances that a precursor reacts at a collision were 4.2 decades off, too high in 8, which misses, and is no better than guessing one value for all (rev-vdW-DF2 was 4.0 decades off, too high in 8, and misses). About half of those references are our estimates from the dose that saturates a face, whereas the calculation is for its best site. The 12 chances that H₂ or CH₄ reacts at a collision with a metal were 1.6 decades off, too high in 12, which passes (rev-vdW-DF2 was 1.0 decades off, too high in 10, and passes). The 43 full layers' densities were 27% off, which misses. On metals the outcome was right for 42 of 43 molecules that react on heating, and 18 of 27 that leave whole, which misses. Another 5 of its slowest cases hadn't ended. No rate was checked for a precursor of Mo, Ru or Hf, on a native oxide, or for any precursor on a layer. These are calculated steps on ideal slabs, and no forecast of whether or where a film grows, even where the methods agree. A rule that we built on such steps called 22 of 50 published cases of selective deposition rightly (44%), where always saying “no selectivity” gets 25."], "members": [{"member": "SiMe₃(NMe₂) [(dimethylamino)trimethylsilane]", "note": "SiMe₃(NMe₂) → SiMe₃* + NMe₂*. Another reaction is quicker, but mostly turns back (SiMe₃(NMe₂) → C₅H₁₄NSi* + H*, by C–H scission).", "r²SCAN+rVV10": 0.94, "rev-vdW-DF2": 0.89, "optB88-vdW": 0.89}, {"member": "aniline", "note": "aniline → C₆H₆N* + H*, by C–H scission.", "r²SCAN+rVV10": 0.7, "rev-vdW-DF2": 0.61, "optB88-vdW": 0.69}], "agreement": {"margin": 0.03, "all methods": {"on_each_member's_sign": {"agree": 2, "disagree": 0}, "on_each_pair's_order": {"agree": 1, "disagree": 0}}, "rev-vdW-DF2 against r²SCAN+rVV10": {"on_each_member's_sign": {"agree": 2, "disagree": 0}, "on_each_pair's_order": {"agree": 1, "disagree": 0}, "mean_difference": -0.07, "mean_absolute_difference_as_percent_of_the_mean_size": 8.5, "mean_absolute_difference_in_changes_between_members_as_percent_of_their_mean_size": 16.7}, "optB88-vdW against r²SCAN+rVV10": {"on_each_member's_sign": {"agree": 2, "disagree": 0}, "on_each_pair's_order": {"agree": 1, "disagree": 0}, "mean_difference": -0.03, "mean_absolute_difference_as_percent_of_the_mean_size": 3.7, "mean_absolute_difference_in_changes_between_members_as_percent_of_their_mean_size": 16.7}}}]}